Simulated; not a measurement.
{"material": "amorphous C₅₁H₄₉ at 1.536 g/cm³", "nominal_atomic_percent": {"C": 51.0, "H": 49.0}, "how_its_cells_were_made": "Learned potentials (NEPs) cooled 6 melts of about 151 atoms (starting temperature 4000 K) at 8.8 to 35 K/ps, at the stated density. Of several coolings of each, the amorphous one of lowest energy was annealed by the learned potential PET-MAD. The amorphous ones were 6 from NEP89. VASP, in r²SCAN+rVV10 without spin, then relaxed each glass's atoms at 0 K. Springs hindered gas molecules from forming while it was hot. The density is an input. So fast a quench leaves far more dangling bonds than a real film has, and the composition may really crystallise or unmix.", "remarks": ["Some of these results are doubtful; see the notes after them."], "cell": "Number 3 of 5. One cell's values scatter about the glass's.", "atoms_in_the_cell": {"C": 77, "H": 74}, "structure": {"method": "A learned potential's quench, last relaxed in r²SCAN+rVV10 by our DFT code.", "cubic_cell_side_angstrom": 10.261, "positions_angstrom": {"C": [[7.34, 4.47, 6.14], [2.1, 0.09, 6.75], [6.58, 8.35, 7.02], [2.51, 6.92, 3.87], [2.86, 2.48, 2.29], [0.76, 7.74, 9.72], [5.25, 2.02, 0.18], [9.02, 4.22, 0.87], [8.39, 1.68, 6.03], [9.89, 7.04, 1.48], [1.71, 9.62, 7.9], [1.76, 1.65, 4.84], [1.2, 1.19, 6.18], [3.78, 2.26, 3.59], [9.93, 8.34, 3.55], [1.0, 3.78, 6.59], [0.92, 2.38, 7.21], [0.86, 2.47, 10.26], [2.15, 7.72, 9.41], [5.56, 8.96, 6.17], [5.05, 8.34, 8.89], [8.65, 2.07, 7.46], [9.48, 7.2, 5.78], [4.0, 8.77, 8.11], [7.12, 7.09, 9.06], [5.0, 3.07, 3.53], [0.25, 7.96, 2.23], [3.04, 2.1, 4.8], [9.92, 2.76, 9.39], [6.37, 7.8, 2.01], [1.47, 7.0, 4.92], [5.08, 1.65, 1.64], [8.15, 5.31, 1.37], [4.0, 4.97, 8.54], [3.28, 9.95, 6.13], [3.79, 1.32, 2.33], [10.26, 7.15, 4.5], [3.86, 5.74, 7.24], [3.96, 5.81, 9.83], [0.63, 2.8, 1.44], [10.17, 8.73, 9.26], [6.31, 7.95, 8.33], [0.37, 9.64, 8.33], [8.8, 3.38, 9.98], [6.96, 4.76, 1.87], [6.42, 3.58, 1.47], [4.4, 1.61, 9.49], [0.3, 9.61, 4.01], [8.21, 6.36, 8.4], [9.87, 2.34, 8.0], [6.94, 3.55, 5.03], [10.24, 0.55, 3.48], [4.26, 9.14, 1.82], [7.05, 2.07, 5.4], [9.99, 3.78, 1.76], [2.7, 6.55, 9.98], [7.53, 1.9, 8.44], [8.42, 8.6, 3.3], [3.14, 5.8, 3.53], [3.25, 10.17, 2.32], [8.58, 6.54, 1.81], [4.44, 1.92, 8.05], [0.99, 1.6, 3.63], [5.57, 2.87, 2.33], [1.65, 5.81, 0.47], [1.45, 2.27, 2.49], [7.5, 2.92, 9.55], [7.66, 0.51, 9.09], [4.24, 9.21, 6.79], [7.68, 7.38, 2.72], [9.12, 0.62, 2.56], [0.35, 6.57, 0.25], [2.64, 8.73, 8.53], [5.36, 8.66, 2.77], [6.44, 2.92, 0.17], [5.5, 3.91, 4.64], [8.29, 9.83, 2.45]], "H": [[1.59, 4.79, 0.08], [5.82, 0.86, 1.86], [4.88, 3.76, 5.52], [8.48, 0.58, 5.95], [7.8, 10.01, 8.32], [1.51, 6.08, 5.51], [5.44, 4.98, 4.43], [3.43, 2.05, 7.67], [6.94, 1.47, 4.49], [7.6, 3.72, 4.17], [2.9, 4.85, 3.99], [7.4, 6.75, 3.58], [6.86, 6.84, 10.07], [2.38, 10.15, 1.65], [4.88, 8.17, 9.93], [7.47, 9.91, 1.75], [7.12, 5.5, 5.85], [3.55, 0.06, 5.15], [6.76, 0.25, 9.64], [6.77, 4.28, 7.06], [6.22, 1.8, 6.05], [4.97, 4.46, 8.57], [5.85, 6.9, 1.67], [1.91, 5.71, 1.53], [2.99, 6.4, 7.26], [8.52, 0.51, 9.77], [3.6, 0.94, 9.81], [5.93, 9.87, 5.67], [3.22, 4.21, 8.6], [9.94, 5.94, 9.93], [7.95, 8.84, 4.27], [9.13, 8.71, 9.57], [4.91, 8.08, 3.57], [6.57, 5.18, 2.8], [5.85, 9.52, 3.25], [8.95, 1.51, 1.97], [4.06, 5.11, 0.41], [2.86, 9.9, 3.3], [6.66, 8.32, 1.09], [10.01, 4.2, 2.77], [9.94, 0.05, 7.86], [4.73, 9.55, 0.92], [3.73, 5.06, 6.4], [4.74, 6.34, 7.03], [4.85, 1.07, 7.49], [0.27, 3.89, 5.78], [9.62, 8.15, 6.3], [2.77, 7.85, 3.37], [7.54, 8.16, 6.6], [8.42, 7.05, 5.58], [1.98, 3.98, 6.17], [6.6, 1.92, 7.9], [3.91, 5.78, 2.76], [9.98, 6.24, 3.96], [0.79, 4.53, 7.35], [1.06, 1.39, 10.15], [1.2, 8.37, 1.92], [9.18, 2.07, 5.38], [0.24, 0.73, 5.98], [3.16, 3.31, 1.66], [1.19, 9.51, 4.61], [3.71, 8.25, 1.47], [1.79, 2.94, 9.9], [8.4, 5.39, 8.86], [1.71, 2.33, 7.96], [7.95, 6.2, 7.37], [5.39, 8.28, 5.31], [9.15, 6.92, 8.38], [5.01, 2.81, 7.82], [8.4, 4.4, 6.4], [4.86, 6.43, 9.82], [1.72, 7.81, 5.62], [3.58, 2.3, 5.72], [9.81, 6.41, 6.44]]}}, "density": {"method": "It's an input.", "g_per_cm3": 1.54}, "pressure": {"method": "The static pressure at that density, in r²SCAN+rVV10 by our DFT code.", "known_error": "It was within 1.5 GPa of VASP's in 19 films. It depends on the quench, and isn't a prediction of a deposited film's stress.", "gpa": 3.8}, "thermal_conductivity": {"method": "Calculated by the harmonic theory of Allen and Feldman, in r²SCAN+rVV10 without spin, by our plane-wave PAW DFT code. That relaxed the cell's atoms again at its volume, to 0.003 eV/Å, and found its force constants by perturbation theory, at 500 eV and the k-point (¼, ¼, ¼). They were interpolated to 4×4×4 wavevectors. The long-ranged forces of the Born charges are left out in this cell, where the filled and empty levels at that k-point, which may be a defect's, lie within 0.5 eV, and the levels there are smeared by 0.05 eV. A mode's diffusivity sums its couplings to the others by the heat flux, and we gave that sum's delta function a Gaussian's standard deviation of 2.4 meV, which is four spacings of the lower half of the modes. The modes have Bose–Einstein statistics, and the structure is frozen at every temperature. Anharmonicity, the long free paths of sound waves, any electrons' heat and a film's interfaces are left out.", "known_error": "It failed its check, and can read far too low. For 17 films of silicon nitride, silicon and carbon at room temperature, it gave a median 0.7 of the measured value, and 0.4 to 1.0 for eight in ten. It told them apart no better than one constant does. Hydrogenated silicon came out at a third of the measured value, and a bulk diamond-like carbon at under a tenth. Three carbon films read 0.8 to 1.5 at room temperature, and 0.4 to 0.9 at 100 K.", "at_300_k_w_per_m_k": 0.704, "along_x_y_and_z_at_300_k_w_per_m_k": [0.851, 0.603, 0.66], "by_temperature_w_per_m_k": {"100 K": 0.323, "150 K": 0.454, "200 K": 0.556, "250 K": 0.637, "300 K": 0.704, "400 K": 0.805, "500 K": 0.874, "600 K": 0.922}}, "notes_on_the_results": {"remarks": ["At this density 1 of the 6 melts ended with a large hole, or with no network that runs through the cell in all three directions, and is left out.", "The cells together hold free molecules, which a real film might lose: 2 C2H6, 2 CH4."]}, "run_times": ["r²SCAN+rVV10 relaxation, perturbation theory and Allen–Feldman sums in our DFT code (151 atoms): 697 s on 16 vCPUs (AMD EPYC)."]}